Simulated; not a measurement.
{"formula": "V3AsTe3", "space_group": "P6_3/m", "property": "magnetic ordering temperature, exchange couplings and magnons", "method": {"name": "r²SCAN linear response, with a classical Monte Carlo", "program": "The DFT code and UppASD 6.0.2"}, "notes": ["These values belong to the calculated collinear order, which may well not be the real one, and another order would have others.", "The spins are turned slightly, with all the electrons free to relax, and the energy is mapped on E = −Σ J e·e over pairs of unit vectors, so a positive J favours parallel spins.", "The model leaves out anisotropy, which can hold a collinear order against a small gain.", "The Curie–Weiss temperature is much rougher than an ordering temperature, and can have the wrong sign where couplings compete.", "A coupling's neighbours are the number of such pairs that an atom of its first site has, on average.", "With the same couplings, quantum spins S would have mean-field and Curie–Weiss temperatures (S + 1)/S times as large as these classical ones.", "The values leave out spin–orbit coupling.", "The remaining notes are on the crystal's structure and ground state.", "r²SCAN can choose the wrong magnetic order, or give one to a crystal that really has none."], "caution": "Some of these results are doubtful; see the notes after them.", "values": {"neel_temperature_K": null, "mean_field_temperature_K": null, "curie_weiss_temperature_K": -8.4, "model_keeps_the_order": false, "magnon_bandwidth_meV": null, "mean_spins_with_what_they_induce_μB": {"V": 1.69}, "chief_couplings": [{"pair": "V–V", "distance_Å": 2.96, "neighbours": 2, "spins": "parallel", "J_meV": 11.9}, {"pair": "V–V", "distance_Å": 3.68, "neighbours": 2, "spins": "opposed", "J_meV": -12.6}, {"pair": "V–V", "distance_Å": 3.78, "neighbours": 2, "spins": "parallel", "J_meV": -36.1}, {"pair": "V–V", "distance_Å": 4.8, "neighbours": 4, "spins": "parallel", "J_meV": 19.7}, {"pair": "V–V", "distance_Å": 4.96, "neighbours": 4, "spins": "opposed", "J_meV": -3.8}, {"pair": "V–V", "distance_Å": 7.55, "neighbours": 2, "spins": "parallel", "J_meV": 4.1}]}, "structure": {"cell": {"a": 10.205, "c": 3.775}, "sites": [["V", "6h", 0.5073, 0.1584, 0.25], ["As", "2c", "1/3", "2/3", 0.25], ["Te", "6h", 0.3436, 0.3097, 0.25]], "relaxed_in": "r²SCAN", "starting_structure": "a calculated one, made by putting other elements into a structure from the Materials Project or the Crystallography Open Database and relaxing it with the learned potential PET-OMat"}, "ground_state": {"method": "r²SCAN", "program": "dft", "energy_above_hull_meV_per_atom": 38, "magnetic_order": "antiferromagnetic"}, "notes_on_the_results": {"notes": ["In this calculation it is an insulator, with a gap of 0.34 eV. That is judged on a k-mesh, between whose points so narrow a gap may close.", "All of one atom's couplings add up to: V +77.6 meV. In such a sum each counts as positive where it favours this order. The model fades them out between 7 and 14 Å, and each sum is of the faded ones, though the chief couplings are given whole. In the model, parallel spins lie 40 meV per spin above this order, with the structure held.", "Cooled in UppASD, the model ends in a spiral or canted state, 18 meV per spin below this order. That gain is 31.8% of the cooled state's energy. In that state the V–V pairs at 3.78 Å that are parallel in this order have a mean cosine of −1.00, and the V–V pairs at 4.80 Å that are parallel in this order have a mean cosine of +0.50.", "In a classical Monte Carlo (UppASD) it is disordered even at a twenty-fifth of the 440 K of mean field, so no ordering temperature or magnons are given.", "The response is on a k-mesh of 144 points, with a smearing of 0.05 eV.", "The remaining notes are on the crystal's structure and ground state.", "Without a U, the gap in r²SCAN of a compound with moments on an open d shell can be several times too narrow."]}, "run_times": {"this_property": ["r²SCAN single point (14 atoms, 63 k-points, spin-polarised, light settings): 27 s on 4 vCPUs (AMD EPYC).", "r²SCAN single point with exchange couplings (14 atoms, 144 k-points, spin-polarised): 6.2 min on 16 vCPUs (Intel Xeon).", "UppASD, classical Heisenberg Monte Carlo temperature scan with the model's ground state (6 spins and 630 couplings per cell, supercells of some thousands of spins): 2.5 min on 2 vCPUs (AMD EPYC).", "Together these used 1.8 vCPU-hours."]}}